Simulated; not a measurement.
{"formula": "ScTaPd2Sn2", "space_group": "Pmn2_1", "property": "Bader charges", "method": {"name": "r²SCAN, with Bader's analysis of the density", "program": "our DFT code", "known_error": "In our tests on over 100 crystals, our DFT code's and VASP's mean charges of an element differed by 0.01 e in the median, and by about 0.3 e at most, in perchlorates, where our DFT code's match a calculation with all the electrons."}, "notes": ["Sites are numbered by element in the order of the structure's list, and are given only where an element's atoms differ by 0.05 e or more.", "A Bader charge is not an oxidation state: in a salt it's usually smaller, and in an alloy it also counts how the atoms share the space.", "Our own script averages the atoms' charges, and gives any maximum of the density on a bond between two like atoms of a non-metal or metalloid to those atoms.", "The values leave out spin–orbit coupling.", "The remaining notes are on the crystal's structure and ground state.", "In an intermetallic compound, boride, carbide or silicide of a transition metal, the gap in r²SCAN can be too wide as well as too narrow."], "values": {"mean_charges_e": {"Sc": 1.61, "Ta": 1.37, "Pd": -1.41, "Sn": -0.08}, "charges_of_unlike_sites_e": {"Sn1": -0.16, "Sn2": 0.01}, "mean_basin_volumes_Å3": {"Sc": 11.7, "Ta": 16.9, "Pd": 22.9, "Sn": 24.5}}, "structure": {"cell": {"a": 4.423, "b": 8.884, "c": 6.28}, "sites": [["Sc", "2a", 0, 0.1214, 0], ["Ta", "2a", 0, 0.6263, 0.007], ["Pd", "2a", 0, 0.3852, 0.2633], ["Pd", "2a", 0, 0.8645, 0.2451], ["Sn", "2a", 0, 0.1256, 0.4949], ["Sn", "2a", 0, 0.6267, 0.5126]], "relaxed_in": "r²SCAN", "starting_structure": "a calculated one from the Open Quantum Materials Database"}, "ground_state": {"method": "r²SCAN", "program": "our DFT code", "energy_above_hull_meV_per_atom": 9, "magnetic_order": "none"}, "run_times": {"this_property": ["Our DFT code, r²SCAN single point with Bader charges (12 atoms, 144 k-points): 53 s on 4 vCPUs (AMD EPYC)."]}}